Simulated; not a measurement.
{"defect": "a vacancy of O", "place": "2.3 Å into the amorphous Al₂O₃ from interface 2, the lower (001) face of Si under Al₂O₃", "stack": "Al₂O₃ on Si(001)", "series": ["the O vacancy in a stack of Al₂O₃ on Si(001), by its depth at interface 2, the lower (001) face of Si under Al₂O₃"], "model": "The clean cell has 255 atoms and is 10.9 × 10.9 Å in the plane. It repeats 17 Å of Si and 15 Å of amorphous Al₂O₃, with no vacuum. The cell is a periodic stack of 17 Å of Si(001), at its own r²SCAN lattice in the plane, and 15 Å of amorphous Al₂O₃, of about 3.2 g/cm³. The channel's two faces have 24 Si–O and 4 Si–H bonds, and 2 Si–Si between their own atoms. The film has just enough oxygen to close every shell. The learned potentials NEP89 and PET-MAD melted the film and cooled it over about 110 ps, with restraints that kept the faces' chosen bonds, the layers and a small dipole, and kept it from crystallising. It was chosen from several such quenches for a clean gap and a weak field in the channel, in r²SCAN. r²SCAN made and undid 12 defects in it, to let it settle, and relaxed its atoms and its period. A real interface has many local structures, and this is only one model. The disorder of so small a cell leaves a built-in field of about 0.7 V/nm in the film, in HSE06, which shifts its levels with depth.", "method": "Plane-wave PAW DFT in our DFT code, with waves that fade out about a cutoff of 510 eV and end at 561, the one k-point (¼, ¼, ¼) and 0.01 eV of Gaussian smearing. The meta-GGA r²SCAN and the screened hybrid HSE06 each relaxed all the atoms, at a fixed lattice. The learned potential PET-MAD, which knows no charge, relaxed 82 starts near this site and proposed 22 forms. Rough neutral single points, and then the relaxed states' orbitals, suggested which charges could be stable with the Fermi level between about -1.6 and 2.2 eV on HSE06's scale below. No charge past ±4 was tried, nor past ±2 in a cell that differs from the clean one only by an O atom or an added H. r²SCAN relaxed the likeliest forms, and some that were built by rule, with the charge +2, +1 or 0. In each charge that it held, it also relaxed any new form among the lowest two that another learned potential found from those forms and 32 or more distortions. That search had two rounds, whose starts and forms are counted together, repeats included. The second had more and other distortions, and handed up to twice as many forms to r²SCAN. HSE06 relaxed the lowest of them and further starts, with the charge +2, +1 or 0. Each charge's lowest state was then solved again, in every functional, with a free spin and a search for lower electronic states. A charge counts only if it stays at the defect. Its periodic images are removed by this study's own solution of Komsa and Pasquarello's model, with a Gaussian charge and a fitted dipole between layers of calculated permittivity, lined up at the far atoms. As a check, HSE06 relaxed each state again in a cell of twice the area, without that search. A layer's band edges are calculated apart, in the same functional on a k-mesh, and lined up by the potential at its inner atoms. They are the bulk material's, and lack a thin layer's confinement, though a monolayer's are those of the lone sheet. A crystal's have r²SCAN's shift from spin–orbit coupling, which nothing else has, and a glass's lie in the tails of its bands. No energy has vibrations or temperature.", "known_errors": "Against 10 measured levels of dangling bonds at Si and SiC under SiO₂, HSE06 was 0.58 eV off on average (28% of the gap). That failed our check, as it did no better between like cases than predicting no change. On Si its +1/0 levels were on average 0.31 eV too low (28%), and its 0/−1 levels 0.13 eV too high (12%). On SiC those of a C adatom over a second-layer C, which may not be the measured centre, were 2.01 eV too high (62%). Against 46 measured levels of main-group defects in bulk crystals, placed in the middle of such stacks' channels, HSE06 gave a value for 43, and was 0.13 eV off on average (7% of the gap). That missed our marks, but beat predicting no change between like cases. Against 24 measured levels of transition metals placed likewise, HSE06 was 0.18 eV off on average (13% of the gap). That passed our check. Against 9 measured levels in insulators, which are less surely assigned, HSE06 gave a value for 7, and was 0.54 eV off on average (8% of the insulator's calculated gap), mostly too low. That missed our marks, but beat predicting no change between like cases. Against 36 measured valence offsets at insulators, HSE06 was 0.73 eV off on average (36% of their size), mostly too low. That missed our marks, but beat predicting no change between like cases. HSE06's isotropic hyperfine couplings were a median of 22% from 9 measured ones. That missed our marks, but beat predicting no change between like cases. This stack's HSE06 barrier for holes from Si into amorphous Al₂O₃, as a mean over its interfaces, is 0.44 eV (14%) under the median of 4 laboratories' measurements, which span 0.8 eV. This stack's HSE06 barrier for electrons from the valence edge of Si into amorphous Al₂O₃, as a mean over its interfaces, is 0.74 eV (22%) under the median of 2 laboratories' measurements. A 4×4 k-mesh moved r²SCAN's formation energies of seven defects by up to 0.03 eV (about 1%) in a stack on Si that is 12 Å wide, and a Si vacancy's by 0.18 eV (about 5%) in one of 11 Å. The search for forms had one round unless the method says two, and it can miss a lower one, above all in a glass. After one round, a harder search put some charge over 0.1 eV lower in r²SCAN in 18 of 70 random defects, by 0.55 eV on average (19% of those formation energies) and up to 1.3. After two, a third round did so in 8 of 50 others, by 0.47 eV on average (23% of those formation energies) and up to 1.0. A state with fewer than two unpaired electrons had our DFT code's light search for lower electronic states, and its standard one lowered none of 180 such states. In 139 defects, VASP's r²SCAN levels on the same structures differed by 0.02 eV on average (0.8% of the first layer's HSE06 gap).", "notes": ["In HSE06 these atoms have left their sites in the clean stack, by up to 1.7 Å: in charge +1, Al252. The energies and levels of such a charge include that rearrangement.", "In charge 0 the atoms ended in different forms in HSE06 and r²SCAN, so part of their difference is one of structure.", "A cell of twice the area moves HSE06's energy of charge +2 by +0.36 eV, so the values aren't converged to better than that.", "No vacancy was annealed. An ionic glass can close up around an ionised one, so charge +2 may reach lower forms, which would raise its levels. In two bulk cells of amorphous IGZO, anneals gained 0.5 to 0.9 eV, though much of that may have been the glass's own ageing.", "The defect may have further levels in its own layer's wider gap, since a charge whose orbital lies in the bands of Si can't be kept on it here.", "A level within about 1 eV of an edge of amorphous Al₂O₃ may be that of a carrier which the glass traps by itself, beside the defect.", "At a level outside the gap of Si, one of the two charges would in time give its carrier to those bands. It stays at the defect here, since this thin cell's gap is wider or its own atoms hold it."], "conventions": "Edges, levels and orbitals count from each functional's own valence edge of Si, where that layer comes nearest to the defect. A formation energy has the Fermi level there, and exchanges atoms with O₂ molecules. Atoms keep their numbers in the clean stack. The near atoms' places count from the defect's centre, with z across the layers. Each is at its periodic image nearest that, so a bond may cross the cell's edge. An IAO charge is an atom's charge in our DFT code's intrinsic atomic orbitals. A distortion includes any shift of whole layers against each other, which so small a cell can exaggerate.", "the_site_in_the_clean_stack_in_HSE06": {"atoms": [{"atom": "O142", "bonds_angstrom": ["Al 1.782", "Al 1.789", "Al 1.904"], "bond_angles_degrees": [95.1, 105.3, 145.7], "iao_charge": -0.92}], "distances_between_its_neighbours_angstrom": [2.64, 2.93, 3.53]}, "band_edges_eV": {"HSE06": {"Si": {"valence": 0.0, "conduction": 1.13}, "amorphous Al₂O₃": {"valence": -3.24, "conduction": 2.2}}, "HISS": {"Si": {"valence": 0.0, "conduction": 1.41}, "amorphous Al₂O₃": {"valence": -3.69, "conduction": 2.81}}, "TASK": {"Si": {"valence": 0.0, "conduction": 1.0}, "amorphous Al₂O₃": {"valence": -2.92, "conduction": 3.2}}, "r²SCAN": {"Si": {"valence": 0.0, "conduction": 0.76}, "amorphous Al₂O₃": {"valence": -2.64, "conduction": 1.74}}, "G₀W₀ from HSE06, in the bulk crystal, on HSE06's scale, with no like correction to the defect's levels": {"known_error": "G₀W₀'s edges aren't shown to be better than the hybrids'. It has no vertex terms or vibrations, its gap of Si is 1.41 eV, or 26% over the 1.12 measured at room temperature, and a start from r²SCAN made seven crystals' gaps 6 to 15% narrower.", "Si": {"valence": -0.55, "conduction": 0.86}}}, "lowest held charges as the Fermi level rises through the gap of Si": {"HSE06": ["+2", "+1"], "HISS": ["+2", "+1"], "TASK": ["+2"], "r²SCAN": ["+2"]}, "charge_transition_levels": [{"charges": "+2/+1", "eV": {"HSE06": 0.95, "HISS": 1.05, "TASK": 1.2, "r²SCAN": 0.92}, "against Si": {"in the gap": ["HSE06", "HISS"], "over the conduction edge": ["TASK", "r²SCAN"]}, "in_HSE06": {"both_charges_can_be_the_lowest": true, "mass_weighted_distortion_angstrom_root_u": 12.7, "that without the shift of the whole Si against the rest": 11.3, "note": "The two charges differ in their bonds, so the distortion and any relaxation energy include that rebonding, which may have a barrier.", "from the edges of Si, eV": {"over_valence": 0.95, "under_conduction": 0.18}, "from the edges of amorphous Al₂O₃, eV": {"over_valence": 4.19, "under_conduction": 1.25}, "eV in a cell of twice the area": 0.54}}, {"charges": "+1/0", "eV": {"HSE06": 1.25, "HISS": 1.62, "TASK": 1.24, "r²SCAN": 0.97}, "against Si": {"over the conduction edge": ["HSE06", "HISS", "TASK", "r²SCAN"]}, "in_HSE06": {"both_charges_can_be_the_lowest": true, "mass_weighted_distortion_angstrom_root_u": 14.7, "note": "The two charges differ in their bonds, so the distortion and any relaxation energy include that rebonding, which may have a barrier.", "from the edges of Si, eV": {"over_valence": 1.25, "under_conduction": -0.12}, "from the edges of amorphous Al₂O₃, eV": {"over_valence": 4.49, "under_conduction": 0.95}, "eV in a cell of twice the area": 1.31}}], "U = E(q+1) + E(q−1) − 2E(q), in eV, by q": {"+1": {"HSE06": 0.3, "HISS": 0.56, "TASK": 0.04, "r²SCAN": 0.05}}, "charge_states": [{"charge": "+2", "formation_energy_eV": {"HSE06": 4.08, "HISS": 4.04, "r²SCAN": 4.66}, "in_HSE06": {"net_spin_moment_mu_B": 0, "atoms": [{"atom": "Al252", "bonds_angstrom": {"O208": 1.765, "O207": 1.816, "O185": 1.951, "O188": 1.952, "O198": 1.957}, "iao_charge": 1.34, "iao_charge_in_the_clean_stack": 1.36}, {"atom": "Al182", "bonds_angstrom": {"O207": 1.726, "O147": 1.792, "O119": 1.806, "O117": 1.893}, "bond_angles_degrees": [78.2, 103.8, 108.8, 116.1, 120.3, 127.6], "iao_charge": 1.39, "iao_charge_in_the_clean_stack": 1.35}, {"atom": "Al255", "bonds_angstrom": {"O121": 1.701, "O184": 1.764, "O222": 1.79, "O247": 1.794}, "bond_angles_degrees": [83.9, 102.0, 107.0, 117.6, 118.7, 126.4], "iao_charge": 1.38, "iao_charge_in_the_clean_stack": 1.33}, {"atom": "Al132", "bonds_angstrom": {"O164": 1.738, "O236": 1.792, "O178": 1.835, "O186": 1.99, "O201": 2.005}, "iao_charge": 1.31, "iao_charge_in_the_clean_stack": 1.29}, {"atom": "O198", "bonds_angstrom": {"Al162": 1.898, "Al252": 1.957, "Al151": 1.977}, "bond_angles_degrees": [88.7, 124.8, 129.2], "iao_charge": -0.86, "iao_charge_in_the_clean_stack": -0.9}, {"atom": "O152", "bonds_angstrom": {"Al145": 1.727, "Al162": 1.8, "Al172": 1.807}, "bond_angles_degrees": [97.5, 115.9, 131.2], "iao_charge": -0.92, "iao_charge_in_the_clean_stack": -0.87}, {"atom": "Al253", "bonds_angstrom": {"O247": 1.783, "O165": 1.823, "O147": 1.828, "O116": 1.899}, "bond_angles_degrees": [90.4, 109.8, 109.8, 112.1, 113.4, 119.6], "iao_charge": 1.39, "iao_charge_in_the_clean_stack": 1.37}, {"atom": "O188", "bonds_angstrom": {"Al210": 1.798, "Al254": 1.857, "Al252": 1.952}, "bond_angles_degrees": [90.5, 129.7, 138.0], "iao_charge": -0.88, "iao_charge_in_the_clean_stack": -0.91}], "distances_across_the_defect_angstrom": {"Al252–Al182": 3.35, "Al252–Al255": 4.34, "Al182–Al255": 4.46}, "new_bonds_angstrom": {"O116–Al253": 1.9, "Al151–O198": 1.98, "O188–Al252": 1.95, "O198–Al252": 1.96}, "broken_bonds_angstrom": {"Al132–O198": 3.22, "O152–Al253": 2.89, "O188–Al218": 2.81, "O198–Al250": 2.62, "O227–Al253": 3.06}, "largest_move_of_a_host_atom_angstrom": {"within 5 Å": 1.23, "beyond": 0.41}, "included_correction_for_periodic_images_eV": 0.12, "near_atoms_angstrom": {"O247": [1.21, 1.63, -0.78], "Al182": [1.06, -1.86, 0.45], "O124": [-1.87, -0.29, 1.19], "O207": [0.43, -2.04, -1.14], "Al255": [-0.21, 2.39, 0.01], "Al133": [-2.46, 0.16, -0.35], "O185": [-1.81, -0.77, -1.7], "O222": [-1.83, 1.79, -0.44], "O117": [0.09, -1.6, 2.06], "O147": [2.51, -0.82, 0.23], "Al252": [-0.1, -1.07, -2.59], "Al253": [2.65, 0.99, 0.05], "Si6": [-1.27, -0.63, 2.63], "O208": [-0.04, 0.65, -2.98], "O121": [0.36, 2.65, 1.6], "O116": [2.59, 1.19, 1.94], "O119": [1.53, -3.32, 1.42], "O184": [-0.66, 3.79, -0.96], "O198": [1.64, -1.66, -3.28], "Al210": [-2.58, -2.04, -2.57], "Al151": [1.48, -3.29, -2.17], "Al145": [3.75, -1.87, -0.68], "O152": [3.93, -0.69, -1.93], "O188": [-1.15, -2.35, -3.62], "O165": [4.2, 1.71, -0.6], "Al162": [3.14, -0.54, -3.54], "Al172": [-5.15, -0.62, -1.92], "Al254": [-0.86, -3.71, -4.85], "O236": [0.12, -0.44, -6.22], "O201": [0.79, -3.46, -5.46], "Al132": [1.27, -1.79, -6.47], "O178": [2.95, -2.49, -6.25], "O186": [2.4, -0.44, -7.39], "O164": [0.58, -2.69, -7.79]}}, "change of HSE06's formation energy in a cell of twice the area, eV": 0.36, "higher_forms_without_the_electronic_search": {"HSE06": [{"eV_higher": 0.11, "net_spin_moment_mu_B": 0, "new_bonds_angstrom": {"Al151–O198": 2.02, "O188–Al252": 1.94, "O198–Al252": 1.97}, "broken_bonds_angstrom": {"Al132–O198": 3.24, "O188–Al218": 2.81, "O198–Al250": 2.6}}], "r²SCAN": [{"eV_higher": 0.18, "net_spin_moment_mu_B": 0, "new_bonds_angstrom": {"Al151–O198": 2.02, "O188–Al252": 1.94, "O198–Al252": 1.97, "O227–Al253": 2.09}, "broken_bonds_angstrom": {"Al132–O198": 3.22, "O188–Al218": 2.83, "O198–Al250": 2.59}}, {"eV_higher": 0.37, "net_spin_moment_mu_B": 0, "new_bonds_angstrom": {"O116–Al253": 1.86, "Al151–O198": 1.87, "O176–Al182": 2.18, "O247–Al252": 1.87}, "broken_bonds_angstrom": {"Al132–O198": 2.96, "O152–Al253": 2.82, "Al181–O247": 3.03}}, {"eV_higher": 0.85, "net_spin_moment_mu_B": 0, "new_bonds_angstrom": {"Al151–O198": 1.96, "O188–Al252": 1.97, "O195–Al226": 1.88, "O198–Al252": 1.96, "O203–Al255": 1.87, "O222–Al229": 2.02, "O227–Al253": 2.12}, "broken_bonds_angstrom": {"Al132–O198": 3.22, "Al136–O195": 2.67, "O188–Al218": 2.81, "O198–Al250": 2.61, "O222–Al255": 3.69}}, {"eV_higher": 1.2, "net_spin_moment_mu_B": 0, "new_bonds_angstrom": {"O116–Al253": 1.91, "O125–Al133": 1.86, "Al182–O185": 1.79, "O188–Al252": 1.85, "O198–Al252": 1.79}, "broken_bonds_angstrom": {"Al133–O185": 3.16, "O152–Al253": 2.78, "O185–Al252": 2.92, "O188–Al218": 2.99, "O198–Al250": 2.53}}]}}, {"charge": "+1", "formation_energy_eV": {"HSE06": 5.03, "HISS": 5.1, "r²SCAN": 5.58}, "in_HSE06": {"net_spin_moment_mu_B": 1, "atoms": [{"atom": "Al252", "bonds_angstrom": {"O208": 1.776, "O207": 1.816, "O198": 1.816, "O188": 1.864}, "bond_angles_degrees": [100.3, 101.6, 104.2, 113.0, 116.1, 120.9], "iao_charge": 1.36, "iao_charge_in_the_clean_stack": 1.36}, {"atom": "Al182", "bonds_angstrom": {"O147": 1.824, "O207": 1.834, "O119": 1.92}, "bond_angles_degrees": [101.3, 101.4, 109.6], "iao_charge": 1.0, "iao_charge_in_the_clean_stack": 1.35}, {"atom": "Al255", "bonds_angstrom": {"O121": 1.715, "O184": 1.767, "O222": 1.771, "O247": 1.798}, "bond_angles_degrees": [83.8, 101.3, 103.2, 110.9, 123.4, 128.8], "iao_charge": 1.36, "iao_charge_in_the_clean_stack": 1.33}, {"atom": "O117", "bonds_angstrom": {"Si1": 1.627, "Si6": 1.654}, "bond_angles_degrees": [148.5], "iao_charge": -0.89, "iao_charge_in_the_clean_stack": -0.84}, {"atom": "O152", "bonds_angstrom": {"Al145": 1.728, "Al162": 1.813, "Al172": 1.833}, "bond_angles_degrees": [94.5, 115.7, 138.1], "iao_charge": -0.91, "iao_charge_in_the_clean_stack": -0.87}, {"atom": "Al253", "bonds_angstrom": {"O147": 1.777, "O247": 1.787, "O165": 1.81, "O116": 1.921}, "bond_angles_degrees": [92.6, 110.0, 110.8, 113.5, 113.6, 115.3], "iao_charge": 1.38, "iao_charge_in_the_clean_stack": 1.37}, {"atom": "O185", "bonds_angstrom": {"Al210": 1.681, "Al133": 1.713}, "bond_angles_degrees": [133.4], "iao_charge": -0.95, "iao_charge_in_the_clean_stack": -0.92}, {"atom": "O188", "bonds_angstrom": {"Al210": 1.836, "Al252": 1.864, "Al254": 1.872}, "bond_angles_degrees": [104.5, 122.6, 130.1], "iao_charge": -0.87, "iao_charge_in_the_clean_stack": -0.91}], "distances_across_the_defect_angstrom": {"Al252–Al182": 3.28, "Al182–Al255": 4.0, "Al252–Al255": 4.72}, "new_bonds_angstrom": {"O116–Al253": 1.92, "Al151–O203": 1.92, "O188–Al252": 1.86, "O198–Al252": 1.82}, "broken_bonds_angstrom": {"O117–Al182": 2.71, "O152–Al253": 3.08, "O185–Al252": 2.79, "O188–Al218": 2.91, "O198–Al250": 2.4, "O227–Al253": 3.16}, "largest_move_of_a_host_atom_angstrom": {"within 5 Å": 1.71, "beyond": 0.91}, "hirshfeld_spins": {"Al182": 0.53}, "hyperfine_couplings_MHz": [{"atom": "Al182", "isotope": "Al-27", "isotropic": 1369.2, "principal_values": [1330.4, 1330.6, 1446.6]}, {"atom": "O147", "isotope": "O-17", "isotropic": -75.2, "principal_values": [-88.5, -68.8, -68.1]}, {"atom": "O207", "isotope": "O-17", "isotropic": -57.6, "principal_values": [-67.2, -53.0, -52.4]}, {"atom": "O117", "isotope": "O-17", "isotropic": -40.4, "principal_values": [-52.3, -34.6, -34.4]}], "localised_orbitals": [{"eV": -0.39, "spin": "up", "filling": 1.0, "share_on_the_near_atoms": 0.85, "largest_shares": {"Al182": 0.49, "O117": 0.07}}], "included_correction_for_periodic_images_eV": 0.04, "near_atoms_angstrom": {"Al182": [1.04, -1.53, 0.07], "O247": [1.26, 1.68, -0.85], "Al255": [-0.2, 2.27, 0.0], "O185": [-1.79, -0.86, -1.39], "Al133": [-2.51, 0.12, -0.19], "O222": [-1.85, 1.75, -0.39], "O124": [-2.24, -0.17, 1.47], "O147": [2.68, -0.72, 0.07], "O207": [0.94, -2.13, -1.66], "Al253": [2.68, 1.06, 0.04], "O117": [-0.36, -1.69, 2.39], "O208": [0.03, 0.52, -3.05], "O121": [0.45, 2.7, 1.53], "Si6": [-1.55, -0.62, 2.83], "Al252": [0.36, -1.22, -3.13], "O116": [2.56, 1.17, 1.96], "O119": [1.35, -3.01, 1.24], "O184": [-0.65, 3.72, -0.91], "Al210": [-2.4, -1.96, -2.51], "Si1": [0.79, -2.75, 2.83], "Al145": [3.89, -1.75, -0.8], "O188": [-1.05, -2.3, -3.7], "O165": [4.2, 1.77, -0.63], "O152": [4.05, -0.65, -2.12], "O198": [1.83, -1.34, -4.19], "Al162": [3.35, -0.43, -3.78], "Al172": [-5.01, -0.55, -2.01], "Al254": [-0.8, -3.74, -4.86]}}, "change of HSE06's formation energy in a cell of twice the area, eV": -0.04, "higher_forms_without_the_electronic_search": {"HSE06": [{"eV_higher": 0.04, "net_spin_moment_mu_B": 1, "new_bonds_angstrom": {"Al151–O203": 1.91, "O188–Al252": 1.86, "O198–Al252": 1.83}, "broken_bonds_angstrom": {"O117–Al182": 2.64, "O185–Al252": 2.76, "O188–Al218": 2.9, "O198–Al250": 2.32}}], "r²SCAN": [{"eV_higher": 0.12, "net_spin_moment_mu_B": 1, "new_bonds_angstrom": {"O188–Al252": 1.86, "O198–Al252": 1.83}, "broken_bonds_angstrom": {"O117–Al182": 2.46, "O185–Al252": 2.79, "O188–Al218": 3.01, "O198–Al250": 2.41}}]}}, {"charge": "0", "formation_energy_eV": {"HSE06": 6.28, "HISS": 6.71, "r²SCAN": 6.55}, "in_HSE06": {"net_spin_moment_mu_B": 0, "atoms": [{"atom": "Al252", "bonds_angstrom": {"O207": 1.711, "O208": 1.779, "O185": 1.79, "Al182": 2.573}, "bond_angles_degrees": [76.2, 101.5, 105.7, 114.2, 118.0, 141.2], "iao_charge": 1.01, "iao_charge_in_the_clean_stack": 1.36}, {"atom": "Al182", "bonds_angstrom": {"O147": 1.838, "O119": 1.932, "O117": 2.016, "Al252": 2.573}, "bond_angles_degrees": [72.7, 94.1, 97.6, 124.4, 132.0, 136.5], "iao_charge": 0.86, "iao_charge_in_the_clean_stack": 1.35}, {"atom": "Al255", "bonds_angstrom": {"O121": 1.701, "O184": 1.787, "O247": 1.802, "O222": 1.825}, "bond_angles_degrees": [81.5, 97.3, 107.4, 118.3, 119.6, 127.2], "iao_charge": 1.33, "iao_charge_in_the_clean_stack": 1.33}, {"atom": "O207", "bonds_angstrom": {"Al151": 1.698, "Al252": 1.711}, "bond_angles_degrees": [157.8], "iao_charge": -0.93, "iao_charge_in_the_clean_stack": -0.89}], "distances_across_the_defect_angstrom": {"Al252–Al182": 2.57, "Al252–Al255": 3.15, "Al182–Al255": 3.64}, "broken_bonds_angstrom": {"Al182–O207": 2.73}, "largest_move_of_a_host_atom_angstrom": {"within 5 Å": 0.7, "beyond": 0.14}, "localised_orbitals": [{"eV": -1.0, "spin": "both", "filling": 1.0, "share_on_the_near_atoms": 0.42, "largest_shares": {"Al182": 0.15, "Al252": 0.09, "O207": 0.05, "O247": 0.03}}], "included_correction_for_periodic_images_eV": -0.01, "near_atoms_angstrom": {"Al182": [0.94, -1.24, 0.64], "Al252": [-0.09, -0.55, -1.61], "Al255": [-0.12, 2.17, -0.04], "O247": [1.36, 1.67, -0.92], "O185": [-1.85, -0.86, -1.46], "O222": [-1.85, 1.71, -0.42], "Al133": [-2.58, 0.14, -0.16], "O124": [-2.24, -0.24, 1.47], "O117": [-0.09, -1.42, 2.36], "O147": [2.65, -0.76, 0.16], "O207": [0.92, -1.87, -2.01], "O208": [-0.07, 0.77, -2.8], "O121": [0.33, 2.48, 1.57], "Al253": [2.85, 0.68, -0.97], "Si6": [-1.5, -0.55, 2.86], "O116": [2.38, 0.99, 2.37], "O119": [1.37, -2.97, 1.39], "O184": [-0.55, 3.56, -1.08], "Al151": [1.44, -3.49, -2.1]}}, "change of HSE06's formation energy in a cell of twice the area, eV": 0.03, "higher_forms_without_the_electronic_search": {"HSE06": [{"eV_higher": 0.06, "net_spin_moment_mu_B": 0, "new_bonds_angstrom": {"O116–Al253": 1.92, "O188–Al252": 1.86, "O198–Al252": 1.81}, "broken_bonds_angstrom": {"O117–Al182": 2.95, "O119–Al182": 3.16, "O152–Al253": 3.06, "O185–Al252": 2.89, "O188–Al218": 3.05, "O198–Al250": 2.4, "O227–Al253": 3.23}}], "r²SCAN": [{"eV_higher": 0.06, "net_spin_moment_mu_B": 0, "new_bonds_angstrom": {"O227–Al253": 2.13}, "broken_bonds_angstrom": {"Al182–O207": 2.73}}, {"eV_higher": 0.12, "net_spin_moment_mu_B": 0, "new_bonds_angstrom": {"O188–Al252": 1.88, "O198–Al252": 1.84}, "broken_bonds_angstrom": {"O117–Al182": 2.69, "O185–Al252": 2.86, "O188–Al218": 3.03, "O198–Al250": 2.38}}, {"eV_higher": 0.25, "net_spin_moment_mu_B": 0, "new_bonds_angstrom": {"O188–Al252": 1.91}, "broken_bonds_angstrom": {"O117–Al182": 2.63, "Al132–O201": 2.43, "O188–Al218": 2.96}}]}}], "to_add_to_HSE06's_formation_energies_eV": {"with O from amorphous Al₂O₃ that is in equilibrium with the element Al": -5.0}, "agreement_of_the_functionals": {"formation_energies_of_one_sign": "3 of 3"}, "run_times": ["r²SCAN relaxation in our DFT code, 27 runs (254 to 255 atoms): 63 to 765 s each on 16 vCPUs (AMD EPYC, Intel Xeon, Intel Xeon 6975P-C).", "search of the defect's forms with the learned potential PET-MAD, 2 runs (254 atoms): 503 to 1,019 s each on 16 vCPUs (AMD EPYC).", "r²SCAN single point with a search for lower states in our DFT code, 7 runs (254 to 255 atoms): 119 to 491 s each on 16 vCPUs (AMD EPYC, Intel Xeon).", "r²SCAN rough single points on the proposed forms in our DFT code, 7 runs (254 atoms): 39 to 175 s each on 16 vCPUs (AMD EPYC, Intel Xeon).", "relaxations with a learned potential, and not DFT, 6 runs (254 atoms): 5 to 18 s each on one shared H100.", "HSE06 relaxation in our DFT code, 7 runs (254 to 255 atoms): 256 to 3,710 s each on 16 vCPUs (AMD EPYC, Intel Xeon).", "HSE06 single point with a search for lower states in our DFT code, 4 runs (254 to 255 atoms): 433 to 1,353 s each on 32 vCPUs (AMD EPYC, Intel Xeon).", "HISS single point with a search for lower states in our DFT code, 3 runs (254 atoms): 46 to 48 s each on one H100.", "HISS single point with a search for lower states in our DFT code (255 atoms): 512 s on 32 vCPUs (AMD EPYC).", "TASK single point with a search for lower states in our DFT code, 3 runs (254 atoms): 11 to 15 s each on one H100.", "TASK single point with a search for lower states in our DFT code (255 atoms): 87 s on 16 vCPUs (AMD EPYC).", "r²SCAN relaxation in our DFT code (255 atoms): 11 s on one H100.", "HSE06 relaxation in our DFT code (510 atoms): 31 s on one H200.", "HSE06 relaxation in our DFT code, 3 runs (509 atoms): 34 to 73 s each on one H100."]}